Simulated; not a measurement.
{"formula": "Be4TeO7", "space_group": "F-43m", "property": "lattice thermal conductivity", "of": {"temperature_K": 600}, "method": {"name": "the phonons' Boltzmann equation with three-phonon, four-phonon and isotope scattering, and wave-like tunnelling between branches, on forces from r²SCAN", "program": "The DFT code, phono3py 4.13 and FourPhonon 1.3, with our own scripts for the force constants", "known_error": "In our test of r²SCAN near 300 K on 44 crystals that are bonded in three dimensions, it lay typically 13% above single crystals' measured values and 50% above polycrystals', and one in ten was off by a factor of 2."}, "notes": ["The crystal is taken as perfectly ordered, and any mixing of its elements on one kind of site, as in a solid solution, would usually lower the conductivity, and greatly if their masses differ widely.", "The conductivity is a mean over directions, for the perfect lattice as it is at 0 K, whether or not that survives to this temperature.", "The force constants were fitted to the forces in 62 randomly displaced supercells, with Born charges found by perturbation theory with r²SCAN.", "The strongest bonds set the cubic forces' share, which says little of a loosely held atom.", "The carriers' medians are weighted by the heat that each mode carries, and that of the free path needn't be the product of the other two. These medians follow whichever modes still carry the heat, so more scattering can raise them.", "Branches are counted from the lowest at each wavevector.", "The phonons' mesh has 729 wavevectors, and a listed mode's share of the heat is that of all its equivalent wavevectors together. The modes nearest Γ also stand for the longer waves that the mesh misses, so their shares, and those of the lowest frequencies, depend on the mesh.", "Tunnelling between branches is in the conductivity, and is left out of the shares of the heat and of the medians.", "The grains' walls are taken to scatter every phonon.", "An element's sites are numbered in the order in which the structure lists them.", "Wavevectors q are in the reciprocal axes of the conventional cell.", "The values leave out spin–orbit coupling.", "The remaining notes are on the crystal's structure and ground state.", "The gap in r²SCAN is typically 20 to 30% too narrow, by our tests."], "structure": {"cell": {"a": 7.581}, "sites": [["Be", "16e", 0.373, 0.373, 0.373], ["Te", "4a", 0, 0, 0], ["O", "4c", 0.25, 0.25, 0.25], ["O", "24f", 0.2533, 0, 0]], "relaxed_in": "r²SCAN", "starting_structure": "a measured one from the Crystallography Open Database"}, "values": {"conductivity_W_per_m_K": 26, "isotopically_pure_conductivity_W_per_m_K": 27, "conductivity_in_100_nm_grains_W_per_m_K": 17, "frequency_below_which_heat_is_carried_in_100_nm_grains_cm-1": {"50%": 172, "90%": 491}, "percent_of_heat_by_the_lowest_three_branches_in_100_nm_grains": 58, "lattice_thermal_diffusivity_mm2_per_s": 6.8, "isochoric_heat_capacity_MJ_per_m3_K": 3.86, "heat_carriers": {"median_free_path_nm": 37, "median_speed_km_per_s": 4.5, "median_lifetime_ps": 8.9, "percent_of_heat_capacity_that_carries_half_the_heat": 1.6}, "frequency_below_which_heat_is_carried_cm-1": {"50%": 133, "90%": 449}, "percent_of_heat_by_frequency_cm-1": {"0 to 100": 36, "100 to 200": 36, "200 to 300": 9, "300 to 400": 3, "400 to 500": 9, "500 to 600": 3, "over 600": 3}, "percent_of_heat_by_branch": {"1": 25, "2": 27, "3": 20, "4": 3, "5": 3, "6": 3, "7 to 36": 19}, "modes_that_carry_the_most_heat": [{"branch": 1, "at": "q = (1/9, 1/9, 1/9)", "equivalent_wavevectors": 8, "frequency_cm-1": 42, "speed_km_per_s": 4.8, "lifetime_ps": 77, "percent_of_heat": 5.2}, {"branch": 2, "at": "q = (1/9, 1/9, 1/9)", "equivalent_wavevectors": 8, "frequency_cm-1": 42, "speed_km_per_s": 4.8, "lifetime_ps": 77, "percent_of_heat": 5.2}, {"branch": 3, "at": "q = (1/9, 1/9, 1/9)", "equivalent_wavevectors": 8, "frequency_cm-1": 82, "speed_km_per_s": 9.3, "lifetime_ps": 20, "percent_of_heat": 5.0}, {"branch": 3, "at": "q = (2/9, 0, 0)", "equivalent_wavevectors": 6, "frequency_cm-1": 84, "speed_km_per_s": 8.3, "lifetime_ps": 25, "percent_of_heat": 3.5}, {"branch": 3, "at": "q = (1/3, 1/9, 1/9)", "equivalent_wavevectors": 24, "frequency_cm-1": 140, "speed_km_per_s": 7.4, "lifetime_ps": 9.3, "percent_of_heat": 3.2}, {"branch": 1, "at": "q = (1/3, 1/9, 1/9)", "equivalent_wavevectors": 24, "frequency_cm-1": 84, "speed_km_per_s": 5.2, "lifetime_ps": 17, "percent_of_heat": 2.9}, {"branch": 1, "at": "q = (2/9, 2/9, 0)", "equivalent_wavevectors": 12, "frequency_cm-1": 63, "speed_km_per_s": 4.4, "lifetime_ps": 42, "percent_of_heat": 2.8}, {"branch": 2, "at": "q = (1/3, 1/9, 1/9)", "equivalent_wavevectors": 24, "frequency_cm-1": 86, "speed_km_per_s": 4.7, "lifetime_ps": 17, "percent_of_heat": 2.3}], "heat_capacity_weighted_anharmonic_linewidth_percent_of_frequency": 0.94, "cubic_forces_at_classical_thermal_displacements_percent_of_harmonic": 18, "four_phonon_percent_of_heat_carrying_phonons_scattering": 8, "tunnelling_percent_of_conductivity": 3}, "ground_state": {"method": "r²SCAN", "program": "dft", "energy_above_hull_meV_per_atom": 0, "magnetic_order": "none"}, "notes_on_the_results": {"notes": ["The conductivity would be 10% higher without four-phonon scattering, and 1% lower in the relaxation-time approximation.", "Our own correction for the longest sound waves, which phono3py's mesh samples poorly, gives 12% of the conductivity.", "Tunnelling isn't calculated again for the mean values without four-phonon scattering, with one isotope of each element and in grains, but is held at 0.86 W/(m K).", "By the fitted force constants, the lowest optical mode at Γ is 176 cm⁻¹, with 95% of its kinetic energy on O (95% on O2); and the lowest mode of the waves that double the cell, at L, is 126 cm⁻¹, moving the atoms mostly across the wavevector, with 57% of its kinetic energy on Te and 35% on O (33% on O2).", "A separate calculation of its harmonic spectrum, by frozen waves, found no imaginary mode at its own wavevectors."]}, "run_times": {"this_property": ["Drawing of randomly displaced supercells: 1 s on 4 vCPUs (Intel Xeon).", "r²SCAN single point, 56 runs: from 9 s (36 atoms, 12 k-points) to 25 s (60 atoms, 2×2×2 k-mesh) on 4 vCPUs (AMD EPYC), summing to 15 min.", "r²SCAN single point, 10 runs (60 atoms): from 8 s to 14 s (both of those: 9 k-points) on 16 vCPUs (AMD EPYC), summing to 98 s.", "r²SCAN DFPT permittivity and Born charges with their ground state (12 atoms, 5×5×5 k-mesh, further k-points of its own for the field's response): 18 s on 4 vCPUs (Intel Xeon 6975P-C).", "phono3py and FourPhonon, phonon Boltzmann transport with three-phonon scattering and randomly sampled four-phonon processes, after a fit of force constants to given forces (12 atoms, 729 three-phonon q-points): 69 s on 16 vCPUs (AMD EPYC).", "Together these used 1.7 vCPU-hours."]}}